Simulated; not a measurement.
{"formula": "SrB5O7F3", "space_group": "Cmc2_1", "property": "elastic stiffness", "method": {"name": "r²SCAN, from the stresses under strains of about 1% with the atoms relaxed, at 0 K", "program": "dft", "known_error": "In our tests of r²SCAN on semiconductors and insulators without moments, the bulk modulus was typically 6% from the measured one (167 crystals), and the shear modulus 4%, mostly too high (57)."}, "notes": ["The constants are the independent ones, in Voigt's notation, with x along a and y in the plane of a and b.", "The first three moduli are a polycrystal's, as Hill's means of Reuss's and Voigt's bounds, and they give the sound speeds and the Debye temperature. The hydrostatic bulk modulus is a single crystal's, in the limit of zero pressure. The minimum conductivity is Cahill's estimate of what vibrations alone would carry in the same solid fully disordered, at high temperature, and isn't the crystal's.", "An elastically stable crystal can still have unstable vibrations.", "The remaining notes are on the crystal's structure and ground state.", "The gap in r²SCAN is typically 20 to 30% too narrow, by our tests."], "caution": "Some of these results are doubtful; see the notes after them.", "structure": {"cell": {"a": 10.018, "b": 8.666, "c": 8.096}, "sites": [["Sr", "4a", 0, 0.2417, 0], ["B", "4a", 0, 0.1744, 0.3833], ["B", "8b", 0.1349, 0.3559, 0.5792], ["B", "8b", 0.2339, 0.2338, 0.3262], ["O", "4a", 0, 0.3082, 0.5037], ["O", "8b", 0.1145, 0.1765, 0.2761], ["O", "8b", 0.1493, 0.2881, 0.7417], ["O", "8b", 0.243, 0.3136, 0.471], ["F", "4a", 0, 0.0384, 0.481], ["F", "8b", 0.1316, 0.4806, 0.0928]], "relaxed_in": "r²SCAN", "starting_structure": "a calculated one from the Open Quantum Materials Database"}, "values": {"bulk_modulus_GPa": 39.3, "shear_modulus_GPa": 35.2, "young_modulus_GPa": 81.3, "poisson_ratio": 0.16, "elastically_stable": true, "elastic_constants_GPa": {"C11": 201, "C12": 3.4, "C13": 11.7, "C22": 85.9, "C23": 7.4, "C33": 60.8, "C44": 13.7, "C55": 96.9, "C66": 13.0}, "density_g_per_cm3": 2.94, "hydrostatic_bulk_modulus_GPa": 34.9, "bulk_modulus_bounds_GPa": [34.9, 43.6], "shear_modulus_bounds_GPa": [24.0, 46.4], "universal_anisotropy_index": 4.9, "bulk_over_shear_modulus": 1.12, "young_moduli_along_x_y_z_GPa": [199, 85.0, 59.5], "linear_compressibilities_along_x_y_z_per_TPa": [3.96, 10.2, 14.4], "longitudinal_sound_speed_km_per_s": 5.42, "transverse_sound_speed_km_per_s": 3.46, "mean_sound_speed_km_per_s": 3.8, "debye_temperature_K": 510, "minimum_lattice_thermal_conductivity_W_per_m_K": 1.4}, "ground_state": {"method": "r²SCAN", "program": "dft", "energy_above_hull_meV_per_atom": 0, "magnetic_order": "none"}, "notes_on_the_results": {"notes": ["The crystal is so anisotropic that its polycrystal's shear modulus, and what follows from that, is only a rough guide.", "The remaining notes are on the crystal's structure and ground state.", "The crystal's relaxation moved far from the starting structure."]}, "run_times": {"this_property": ["r²SCAN relaxation in a fixed cell for the elastic constants, 7 runs (32 atoms, 60 k-points): from 16 s (3 steps) to 64 s (7 steps) on 16 vCPUs (AMD EPYC), summing to 4.2 min."]}}